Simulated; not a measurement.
{"formula": "Eu2Mn5Al12", "space_group": "R-3m", "property": "dilute substitutional solute", "of": {"solute": "Sc"}, "method": {"name": "r²SCAN supercell, relaxed in a fixed cell and corrected for its strain", "program": "dft", "known_error": "In pure non-magnetic metals, plain r²SCAN missed 22 measured heats of solution by 0.13 eV on average and up to 0.5, 32 changes of volume by 0.6 Å³ and up to 3.8, with transition metals' the worst, and 18 bindings with a vacancy by 0.07 eV and up to 0.2, and all three heats at saturation were 0.3 to 0.7 eV too high; no compound was checked; no magnet was checked in this functional."}, "notes": ["An element's sites are numbered in the order in which the structure lists them.", "The remaining notes are on the crystal's structure and ground state.", "r²SCAN puts Eu's filled 4f levels too high, which narrows the gap of a compound of divalent Eu or closes it, and its volume can be 5% too small.", "r²SCAN can give a metal moments that are too large, or that the real one lacks, and can choose the wrong order."], "caution": "The crystal's structure or ground state is in some doubt; see the notes after the results.", "structure": {"cell": {"a": 9.122, "c": 13.348}, "sites": [["Eu", "6c", 0, 0, 0.3459], ["Mn", "6c", 0, 0, 0.0989], ["Mn", "9d", 0.5, 0, 0.5], ["Al", "18f", 0.285, 0, 0], ["Al", "18h", 0.1574, 0.8426, 0.1827]], "relaxed_in": "r²SCAN", "starting_structure": "a calculated one from the Materials Project"}, "values": {"replaces": "Eu", "heat_of_solution_from_its_element_eV": -0.67, "chemical_potential_of_the_replaced_atom_for_that_heat_from_its_element_eV": -1.01, "heat_of_solution_at_saturation_eV": 0.77, "change_of_volume_Å3_per_solute_atom": -11.2, "solute_moment_μB": -0.2}, "ground_state": {"method": "r²SCAN", "program": "dft", "energy_above_hull_meV_per_atom": 19, "magnetic_order": "ferrimagnetic", "kind_of_order_is_decided_in_this_method": false}, "notes_on_the_results": {"notes": ["One atom of Sc took the place of one of Eu or Mn or Al in a ferrimagnetic supercell of 76 atoms that repeats every 11.4 Å, and the atoms were relaxed in the fixed cell. Each of eight unlike sites was calculated.", "Its heat of solution on Eu is −0.67 eV, counted from hcp Sc (space group P6_3/mmc, ferromagnetic in r²SCAN, unlike the real metal; the moments lower that metal by about 40 meV per Sc atom), so dissolving it gives off heat. That is for the growth of the host that favours the solute most, with a chemical potential, counted from the element at 0 K, of −1.01 eV for Eu, in equilibrium with solid EuAl₂ from the Materials Project, solid Mn₃Al₅ from Alexandria and solid MnAl from the Materials Project. The heat would be −0.54 eV on Mn1, −0.51 eV on Eu, −0.41 eV on Mn1, 0.23 eV on Al2, 0.59 eV on Al2, 0.59 eV on Al1 and 0.61 eV on Mn2, in the growth that favours each. At saturation the heat on Eu is 0.77 eV, with chemical potentials, counted from the elements at 0 K, of −1.44 eV for Sc and −1.01 eV for Eu, in equilibrium with solid EuAl₂ from the Materials Project, solid Mn₃Al₅ from Alexandria, solid MnAl from the Materials Project and solid ScAl₃ from the Materials Project. That heat depends on how stable solid Mn₃Al₅ really is, for which only a predicted structure was used. The higher the heat at saturation, the less dissolves.", "With the Sc on Eu, relaxing moves the nearest atoms: 15 Al by 0.04 Å inwards on average; 4 Mn by 0.03 Å inwards. The Sc ends 0.25 Å off the site, and as nearest neighbours has 4 Mn at 3.05 to 3.40 Å and 15 Al at 3.06 to 3.82 Å. By the cell's stress and the host's bulk modulus, each atom of Sc would shrink the crystal by 11.2 Å³, or 66% of a mean atom's volume. For the fixed cell's strain, 0.02 eV has been taken off its energy there. For a large misfit, larger cells changed the heats by up to 0.2 eV in our three tests, and may change them by more. The Sc has a moment of 0.18 μB, against the host's. It changes the crystal's net moment by −7.71 μB.", "On Mn1 the Sc would change the volume by +12.5 Å³, has a moment of 0.29 μB against the host's, and has 4 Mn at 2.70 to 2.81 Å and 9 Al at 2.83 to 2.95 Å. On Eu it would change the volume by −11.6 Å³, has next to no moment, and has 4 Mn at 3.11 to 3.41 Å and 15 Al at 3.24 to 3.59 Å. On Mn1 it would change the volume by +11.4 Å³, has a moment of 0.12 μB against the host's, and has 4 Mn at 2.75 to 2.85 Å and 9 Al at 2.80 to 2.93 Å. On Al2 it would change the volume by +10.7 Å³, has a moment of 0.20 μB against the host's, and has 3 Mn at 2.67 to 2.83 Å and 6 Al at 2.83 Å.", "No site between the atoms was calculated. Each cell was relaxed again after the Sc had been pushed 0.3 Å off its place, so that no symmetry could hold it. That gained no more than 0.02 eV. A lower form may still have been missed. Zero-point motion and the entropy of vibrations are left out.", "The remaining notes are on the crystal's structure and ground state.", "The magnetic order is undecided, since the lowest states are too close to rank with confidence.", "In its magnetic order, a distortion shifts atoms by up to 0.08 Å, which is averaged out in the structure that is given."]}, "run_times": {"this_property": ["Choice of a supercell: 3 s on 16 vCPUs (AMD EPYC).", "r²SCAN single point, 27 runs (spin-polarised): from 34 s (19 atoms, 500 k-points) to 14 min (76 atoms, 5×5×5 k-mesh) on 16 vCPUs, summing to 1.8 h.", "r²SCAN relaxation in a fixed cell, 24 runs (76 atoms, 3×3×3 k-mesh, spin-polarised): from 90 s (5 steps) to 9.0 min (6 steps) on 16 vCPUs, summing to 2.0 h.", "Together these used 61 vCPU-hours.", "Its runs, timed or not, include those on the perfect crystal, but not any shared ones behind its elements' energies and its competing phases."]}}